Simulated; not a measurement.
{"formula": "GaTeCl", "space_group": "Pnnm", "property": "point defect", "of": {"defect": "interstitial Te"}, "method": {"name": "HSE06 supercell at one k-point, with the atoms held where r²SCAN+rVV10 left them after a search in PBEsol, and corrected for its size", "program": "VASP 6.6.1, with our DFT code for the band gap and the permittivities, and pydefect 0.10.1 for the correction"}, "notes": ["Charges from +4 to −2 were calculated, in a supercell of 48 atoms whose images lie 10.0 Å apart. There, at one mean-value k-point, away from Γ, VASP relaxed 32 defect structures with PBEsol, and then, with r²SCAN+rVV10, the best at each charge that the defect held. A relaxation stops, often at its first step in the second functional, once it is predicted to gain under 4 meV more in the first or 8 meV in the second, and that gain is counted. One that runs out of steps may have up to 50 meV left. The size correction (after Kumagai and Oba) uses a static permittivity of 5.5 to 11.6 by axis.", "Each charge's spin was chosen at a k-point that splits degenerate levels, and in PBEsol unless another came close there, so a higher one may be the true one. Only its likeliest places were calculated, so a lower one may have been missed. Only the nearest neighbours are listed, so longer bonds may be left out.", "The remaining notes are on the crystal's structure and ground state.", "The gap in r²SCAN+rVV10 is typically 20 to 30% too narrow, by our tests.", "With spin–orbit coupling a gap in r²SCAN+rVV10 is usually too narrow, so it needn't be nearer the real one than the gap without."], "caution": "Some of these results are doubtful; see the notes after them.", "structure": {"cell": {"a": 5.847, "b": 14.401, "c": 4.086}, "sites": [["Ga", "4g", 0.0168, 0.1875, 0], ["Te", "4g", 0.2417, 0.3455, 0], ["Cl", "4g", 0.2622, 0.0727, 0]], "relaxed_in": "r²SCAN+rVV10", "starting_structure": "a measured one from the Crystallography Open Database"}, "values": {"host_band_gap_eV": 3.03, "stable_charges": [4, 3, 2, 0, -2], "further_charges_may_be_stable": true, "transition_levels": [{"charges": "+4/+3", "above_valence_band_eV": 0.18, "below_conduction_band_eV": 2.85}, {"charges": "+3/+2", "above_valence_band_eV": 0.21, "below_conduction_band_eV": 2.81}, {"charges": "+2/0", "above_valence_band_eV": 0.9, "below_conduction_band_eV": 2.13}, {"charges": "0/-2", "above_valence_band_eV": 2.53, "below_conduction_band_eV": 0.5}]}, "ground_state": {"method": "r²SCAN+rVV10", "program": "our DFT code", "energy_above_hull_meV_per_atom": 0, "magnetic_order": "none"}, "notes_on_the_results": {"notes": ["VASP then ran HSE06 on eight of the defect's structures and on the perfect cell, with the atoms held. Those are the states that were stable in r²SCAN or might become so, and the hybrid hasn't tested any other charge. The valence-band top is the perfect cell's highest level, moved by r²SCAN's step from its k-point to the true top, and the gap of 3.0 eV is HSE06's by our DFT code. These values leave out spin–orbit coupling, which narrows the ground state's gap by 0.16 eV.", "As the Fermi level rises through the gap, the defect's charge goes from +4 to +3, then +2, then 0, then −2. (+4/+3) lies 0.18 eV above the valence-band top and 2.85 eV below the conduction-band bottom. (+3/+2) lies 0.21 eV above the valence-band top and 2.81 eV below the conduction-band bottom. (+2/0) lies 0.90 eV above the valence-band top and 2.13 eV below the conduction-band bottom. It takes more than one electron at once, but there the charge +1 lies 0.07 eV higher, so near that a negative U isn't shown. (0/−2) lies 2.53 eV above the valence-band top and 0.50 eV below the conduction-band bottom. It takes more than one electron at once (negative U), and there the charge −1 lies 0.37 eV higher.", "Counting from the valence-band top, the study from r²SCAN+rVV10's energies, in the same gap, has (+4/+3) at 0.06 eV; (+3/+2) at 0.26 eV; (+2/+1) at 0.74 eV; (+1/0) at 0.81 eV; (0/−2) at 2.38 eV.", "At a charge of −2, it has 2 Ga at 2.58 Å, and 2 Cl atoms have moved 1.2 to 1.3 Å away from it. At a charge of 0, it has 2 Ga at 2.59 Å and 1 Te at 2.71 Å, and one Te atom has moved 1.4 Å away from it. At a charge of +2, it has 2 Cl at 2.64 Å and 2 Te at 2.97 Å, and 2 Cl atoms have moved 0.9 Å away from it. At a charge of +3, with one unpaired electron and 62% of the atoms' spin on one Te, it has 4 Cl at 2.61 to 3.08 Å and 2 Te at 3.00 Å. At a charge of +4, it has 4 Cl at 2.57 Å and 2 Te at 3.04 Å.", "At a charge of +4 at least one starting structure didn't settle, or rearranged the whole cell, and is left out. That near the valence-band top, and at so high a charge, (+4/+3) and (+3/+2) may not lie in the gap at all, given the error of the correction for the cell's size. The search stops at a charge of +4, though the defect has more electrons to lose. So a level may be missing where the Fermi level is low.", "The charge +3 is stable by only 0.01 eV, which is within this method's error, so it may not be stable at all. HSE06 often makes so wide a gap too narrow, by a few tenths of an eV or, in the widest, by over 2 eV, so levels may lie further from one edge or both than is given, and one just inside the true gap may be missed.", "The remaining notes are on the crystal's structure and ground state.", "Learned potentials relaxed some other structures of this formula and put them higher, and DFT didn't calculate them, so one may still be lower."], "on_the_method": {"known_error": "This sort of defect wasn't checked systematically, but donors' levels deeper than 0.1 eV were 0.3 eV from measured ones on average, and anion vacancies' 0.5 eV."}}, "run_times": {"this_property": ["Our DFT code, r²SCAN single point, 2 runs (12 atoms): 10 s (24 k-points) and 18 s (112 k-points) on 4 vCPUs (AMD EPYC).", "Our DFT code, r²SCAN single point with band energies (12 atoms, 24 k-points, bands at 58 k-points): 9 s on 16 vCPUs (AMD EPYC).", "Our DFT code, r²SCAN single point with band energies, 2 runs (12 atoms, 24 k-points): 8 s (bands at 7 k-points) and 17 s (bands at 27 k-points) on 4 vCPUs (AMD EPYC).", "Our DFT code, HSE06 single point with band energies (12 atoms, 24 k-points, bands at 2 k-points): 72 s on 16 vCPUs (AMD EPYC).", "Our DFT code, r²SCAN single point with band energies (12 atoms, 64 k-points, bands at 4 k-points): 17 s on 4 vCPUs (Intel Xeon).", "Our DFT code, r²SCAN DFPT Γ-point phonons, permittivity and Born charges with their ground state (12 atoms, 48 k-points, 210-point k-mesh for the density and further k-points of its own for the field's response): 1.7 min on 16 vCPUs (AMD EPYC).", "pydefect, finite-size charge corrections, 41 runs: 2 to 3 s each on 4 vCPUs, summing to 1.7 min.", "Its runs, timed or not, include those on the perfect crystal, and the semilocal search for the defect's structures."]}}